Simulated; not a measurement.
{"step": "PO* → O* + P*", "face": "Ir(211)", "about": "Part of a survey of atoms and small clusters of C, B, Si and P, some with N or O, which a precursor or co-reactant might leave in the thermal atomic layer deposition of Ir on itself. The slab was cut from the crystal at rev-vdW-DF2's lattice (a = 3.859 Å), and is 8.5 Å thick, with its lowest 50% of atoms held. It has (111) terraces three atoms wide, between (100) steps. In rev-vdW-DF2's tests of this slab with Cl, CO and an adatom, a finer k-mesh than the energies' moved an energy of adsorption by up to 0.008 eV (0.4%), a wider cell (where the site was the same) by 0.009 eV (0.5%), and more held layers by 0.02 eV (1.2%), where the percentages are of those energies' mean size.", "method": "Plane-wave PAW DFT in our DFT code. rev-vdW-DF2 made the structures and vibrations, from starts that learned potentials proposed, and r²SCAN+rVV10, optB88-vdW and RPBE are single points on those structures. optB88-vdW is close kin to rev-vdW-DF2, so their agreement shows little, and RPBE has no dispersion, so it binds large fragments too weakly. A star marks what is adsorbed. Each fragment is alone in its cell on a clean face, where a film that grows is crowded and rough. Energies are electronic, with no zero-point energy unless they say so. The slab is Ir72, with its lowest 36 atoms held, in a cell of 1.09 nm² by 22.5 Å, with a dipole correction. Its k-mesh is 2×2 shifted for structures and 3×3 shifted for energies, which are extrapolated from a Gaussian smearing of 0.2 eV. Each energy had a search for lower electronic states. rev-vdW-DF2's also tested for a magnet, and the other methods have spin only where it found one. Wavenumbers are with the slab held still, so by the reduced mass the stretch of a bond to one of its atoms is too low, by up to about half where that atom is much the lighter. Reactants and products are each at their lowest found, and apart, from runs that aren't among those timed here. Atoms count as bonded within 1.22 times the sum of their covalent radii plus 0.1 Å, and hollows of different stacking aren't told apart.", "search": "The learned potential PET-MAD began 18 scans and 40 guesses with the bonds half made, and refined the lowest, which it also tried at 24 other places. Another learned potential climbed from 32 copies of the lowest tops. DFT tried 1 of the lowest paths, and a lower one may exist. Moves between sites and conformers are taken to be faster than the step. One calculator jumped between all these structures, which is the likely cause of any warning on its trajectory's energy.", "known_errors": ["Against 15 barriers of small molecules on Ru, Rh, Ir and NiAl, derived from measurements (three are those of functionals that match molecular beams, one of them RPBE), the mean absolute error was 0.41 eV (46% of the mean size) in rev-vdW-DF2, 0.50 (55%) in r²SCAN+rVV10, 0.35 (39%) in optB88-vdW and 0.16 (18%) in RPBE. On average rev-vdW-DF2 put the 7 from the gas 0.56 eV (77%) too low, the 5 splittings on the surface 0.29 eV (31%) too low and the 3 recombinations 0.28 eV (22%) too high. In rev-vdW-DF2, 29 differences between them of over 0.2 eV (0.87 on average) were 58% off, and 86% had the right sign. So rev-vdW-DF2 missed our pass mark (0.2 eV and 25%, with differences under 50% off and 85% right in sign). RPBE met it. Trends between faces are barely tested. No measured case had a halogen, a precursor or a large ligand, or was on Mo or a silicide.", "No measured case had B, Si, P, a bare cluster or a C–C scission, and the error in an energy of formation grows with each atom.", "A random 162 steps were searched again on PET-MAD alone, about three times as hard and from another seed. In rev-vdW-DF2 its top was over 0.1 eV lower (about 14% of a typical barrier) in 24, and that much higher in 11. Only 10 of the lower ones were converged saddles that lead to the products, and those were at most 0.5 eV lower.", "As a test of the program alone, VASP made r²SCAN+rVV10 single points on the same structures for 1099 steps of smaller fragments without spin. Its barriers differed from our DFT code's by a mean 0.004 eV (0.6% of their mean size), and by at most 0.03."], "outcome": "The top is a saddle that was converged on DFT's forces, with a negative curvature along its mode. DFT relaxations from its two sides gave the structures before and after it. Those could stop at 0.05 eV/Å, so either may be a shelf and no true minimum.", "top_above_the_reactants_eV": {"rev-vdW-DF2": 0.74, "r²SCAN+rVV10": 0.91, "optB88-vdW": 0.73, "RPBE": 0.99, "range": "0.26 eV, 31% of their mean size (0.18 eV without RPBE)"}, "reaction_energy_eV": {"rev-vdW-DF2": -0.44, "r²SCAN+rVV10": -0.39, "optB88-vdW": -0.41, "RPBE": -0.31, "range": "0.13 eV, 34% of their mean size (0.05 eV without RPBE)", "signs": "agree"}, "rates": {"about": "By transition-state theory, at kT/h over the highest in free energy of the top and the two sides, with no tunnelling, diffusion or count of equivalent paths. Where two fragments meet, a constant is per site, and is to be multiplied by both coverages. The adsorbate's atoms vibrate harmonically on a rigid slab, with imaginary modes and those under 50 cm⁻¹ raised to that, which understates the entropy of what is loosely bound.", "°C": [200, 300, 400], "forward": {"rev-vdW-DF2_zero_point_change_to_the_top_eV": -0.03, "rev-vdW-DF2_prefactor_over_the_top_at_300_°C_per_s": "2.0e+12", "log10_rate_constant_per_s": {"rev-vdW-DF2": [4.7, 6.1, 7.0], "r²SCAN+rVV10": [3.0, 4.6, 5.8], "optB88-vdW": [4.9, 6.2, 7.2], "RPBE": [2.1, 3.9, 5.1], "range": [2.8, 2.3, 2.1], "range_without_RPBE": [1.9, 1.6, 1.4]}}, "backward": {"rev-vdW-DF2_zero_point_change_to_the_top_eV": -0.01, "rev-vdW-DF2_prefactor_over_the_top_at_300_°C_per_s": "3.8e+12", "log10_rate_constant_per_s": {"rev-vdW-DF2": [0.1, 2.3, 3.9], "r²SCAN+rVV10": [-1.1, 1.3, 3.0], "optB88-vdW": [0.6, 2.7, 4.2], "RPBE": [-1.2, 1.2, 2.9], "range": [1.8, 1.5, 1.3], "range_without_RPBE": [1.7, 1.4, 1.2]}}}, "in_rev-vdW-DF2": {"apart": {"PO*": "P to 4 Ir", "O*": "O to 2 Ir", "P*": "P to 4 Ir"}, "along_the_path": {"before": {"eV_against_the_top_on_the_structures_mesh": -0.13, "parting_O1–P2_Å": 1.66, "bonded": "O to 2 Ir; P to 3 Ir"}, "top": {"eV_against_the_top_on_the_structures_mesh": 0.0, "parting_O1–P2_Å": 2.08, "bonded": "O to 2 Ir; P to 3 Ir"}, "after": {"eV_against_the_top_on_the_structures_mesh": -0.19, "parting_O1–P2_Å": 2.97, "bonded": "O to 2 Ir; P to 3 Ir"}}, "at_the_top": {"bonds_to_the_slab_Å": {"O1–Ir(s)": [2.0, 2.0], "P2–Ir(s)": [2.33, 2.33, 2.35]}, "own_bonds_Å": {"O1–P2": 2.08}, "bader_charge_e": -0.36, "bader_charges_e": {"O1": -0.85, "P2": 0.48}, "work_function_eV": {"clean": 5.53, "with_it": 5.55}, "d_band_centre_of_the_bonded_atoms_when_clean_eV": -2.1, "largest_move_of_a_slab_atom_Å": 0.13, "wavenumbers_cm-1": "216i 227 241 345 360 456", "structure_Å": "O1 0.00 0.00 1.25; P2 1.25 1.52 0.60; Ir(s) -1.57 0.39 0.08; Ir(s) 0.70 -1.46 0.08; Ir(s) -0.03 2.16 -1.24; Ir(s) 2.13 0.40 -1.24; Ir(s) 2.50 3.07 -0.64"}}, "run_times": ["a search for a fragment's poses with the learned potential PET-MAD (74 atoms): 136 s on 16 vCPUs (Intel Xeon).", "a search for a step's saddles with the learned potential PET-MAD (74 atoms): 961 s on 16 vCPUs (Intel Xeon).", "rev-vdW-DF2 search for a saddle and its ends in our DFT code, with the learned potential PET-MAD choosing the steps (74 atoms): 430 s on 16 vCPUs (Intel Xeon).", "rev-vdW-DF2 relaxation of a slab in our DFT code (72 atoms): 37 s on 16 vCPUs (AMD EPYC).", "rev-vdW-DF2 single point on a slab in our DFT code, with a search for lower electronic states, 3 runs (72 to 74 atoms): 26 to 432 s each on 16 vCPUs (AMD EPYC, Intel Xeon).", "r²SCAN+rVV10 single point on a slab in our DFT code, with a search for lower electronic states, 2 runs (72 to 74 atoms): 165 to 205 s each on 16 vCPUs (AMD EPYC, Intel Xeon).", "optB88-vdW single point on a slab in our DFT code, with a search for lower electronic states, 2 runs (72 to 74 atoms): 40 to 50 s each on 16 vCPUs (AMD EPYC).", "RPBE single point on a slab in our DFT code, with a search for lower electronic states, 2 runs (72 to 74 atoms): 47 to 194 s each on 16 vCPUs (AMD EPYC, Intel Xeon).", "searches for saddles and their ends with a learned potential, and not DFT (74 atoms): 15 s on one shared H100.", "rev-vdW-DF2 force constants of an adsorbate by finite differences in our DFT code (74 atoms): 230 s on 16 vCPUs (Intel Xeon)."]}